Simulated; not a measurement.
{"formula": "AmIF", "space_group": "P4/nmm", "property": "effective masses", "method": {"name": "r²SCAN+rVV10 without spin–orbit coupling or phonons, as the bare bands' conductivity masses, averaged over each edge's carriers at 300 K", "program": "The DFT code and BoltzTraP2 26.3.1"}, "notes": ["A carrier's mass is the harmonic mean over directions.", "The distance to the next band is the least at one k-point, among the states within 0.1 eV of the edge.", "The masses are averaged over magnetic domains.", "The moments are held in their order, which a real crystal may have lost at 300 K. Another order, even of nearly the same energy, can halve or double a heavy mass.", "Values are capped at 50 mₑ. A heavier mass is only rough, and the interpolation's noise can make it far too light.", "In reality an actinide's 5f bands are much changed by spin–orbit coupling and by correlation, which are left out, so the figures for any edge that is made of them are only a rough guide.", "The remaining notes are on the crystal's structure and ground state.", "Nearly all the compounds of Am from which the hull is built are copies of like elements' compounds, so a missing competing phase is likelier than usual.", "In our tests against measurement, r²SCAN bound trivalent americium too weakly, by about 0.8 eV for each Am atom, and tetravalent by 0.4. So it can make americium divalent where it really isn't.", "r²SCAN puts the filled 5f levels of americium too high and the empty ones too low, so the real gap may be much wider than r²SCAN's, as it was by 1.5 to 2 eV in our tests of three dioxides.", "With spin–orbit coupling a gap in r²SCAN+rVV10 is usually too narrow, so it needn't be nearer the real one than the gap without.", "r²SCAN+rVV10 can choose the wrong magnetic order, or give one to a crystal that really has none."], "caution": "Some of these results are doubtful; see the notes after them.", "structure": {"origin_choice": 2, "cell": {"a": 4.211, "c": 8.593}, "sites": [["Am", "2c", 0.25, 0.25, 0.1639], ["I", "2c", 0.25, 0.25, 0.663], ["F", "2a", 0.75, 0.25, 0]], "relaxed_in": "r²SCAN+rVV10", "starting_structure": "a calculated one, made by putting other elements into a structure from the Materials Project or the Crystallography Open Database, with its cell estimated from like compounds, by learned potentials and a fit to DFT's volumes"}, "values": {"electron_mass_mₑ": 0.75, "electron_masses_by_direction_mₑ": {"in the ab plane": 0.88, "along c": 0.59}, "electron_density_of_states_mass_mₑ": 0.8, "effective_density_of_conduction_states_at_300_K_per_cm3": 1.8e+19, "distance_to_the_next_conduction_band_of_its_spin_eV": 0.05, "hole_mass_mₑ": 46, "hole_masses_by_direction_mₑ": {"in the ab plane": 34, "along c": "over 50"}, "hole_density_of_states_mass_mₑ": 46, "effective_density_of_valence_states_at_300_K_per_cm3": 7.8e+21, "distance_to_the_next_valence_band_of_its_spin_eV": 0.0}, "ground_state": {"method": "r²SCAN+rVV10", "program": "dft", "energy_above_hull_meV_per_atom": 0, "magnetic_order": "antiferromagnetic"}, "notes_on_the_results": {"notes": ["Spin–orbit coupling, which is left out, takes much of r²SCAN+rVV10's gap, so the real masses may be far from these, and even several times lighter.", "Holes: 33.7 mₑ in the ab plane and 170 along c, with a harmonic mean of 46.0. Their density-of-states mass, with all bands and valleys, is 45.8 mₑ. At the edge's own wavevector, the next band of its spin lies 0.02 eV lower. Among the states within 0.1 eV of the edge, that vertical distance falls to zero.", "The gap of these bands, 1.41 eV, is well under HSE06's, 2.69, so their edges may be other states than the real ones, or have other shapes.", "The magnetic cell is twice as large as the crystal's primitive cell. That folds the bands, so the next band can be the same one, brought from another wavevector."], "on_the_method": {"known_error": "We have no test on magnets or on bands as narrow as its holes', whose masses depend strongly on the functional, and whose real carriers often hop as small polarons."}}, "run_times": {"this_property": ["r²SCAN+rVV10 single point with band energies, 7 runs (12 atoms, 150 k-points, spin-polarised): from 23 s (bands at 21 k-points) to 71 s (bands at 320 k-points) on 16 vCPUs (AMD EPYC), summing to 5.1 min.", "BoltzTraP2, band interpolation and Boltzmann transport (12 atoms, 34 bands, 404 irreducible k-points): 25 s on 4 vCPUs (Intel Xeon).", "Together these used 83 vCPU-minutes."]}}